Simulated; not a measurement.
{"formula": "MnO", "space_group": "Fm-3m", "property": "surface energy and band edges", "of": {"face": "(1 1 0)", "termination": "MnO, with MnO at 1.58 Å beneath it as cut"}, "method": {"name": "r²SCAN+U (U = 1.7 eV on Mn) on a slab, with HSE06 for the band edges that are marked so", "program": "dft", "known_error": "Magnets with a gap are untested, and on ten faces of other crystals ionisation energies were on average 0.8 eV too low in r²SCAN and 0.4 eV off in HSE06, and up to 1.7 and 1.1 too low. No slab in those tests had a U."}, "notes": ["The slab was started in the crystal's magnetic order, and no other was tried at the face.", "The band edges are the crystal's own, and leave out the face's states in the gap.", "The moments are sizes, for each element's outermost atoms, however deep those lie. Each is within a sphere whose radius is about 0.4 of its atom's shortest bond, so a change in that bond at the face changes the value by that alone.", "The cut breaks 28.9 Mn–O (2.22 Å) bonds per nm², for the two new faces together.", "With a U, the d or f electrons at a face may have several states, and no other was sought.", "The slab is bare and stoichiometric. A learned potential (PET-OMat) chose its cut and starting positions, from which r²SCAN+U relaxed it, with its middle held. A reconstruction may have been missed.", "The remaining notes are on the crystal's structure and ground state.", "In our tests on oxides of divalent Mn or Ni, the gap in r²SCAN with a U was mostly too narrow, by up to 1.8 eV.", "r²SCAN+U can choose the wrong magnetic order, or give one to a crystal that really has none."], "caution": "The crystal's structure or ground state is in some doubt; see the notes after the results.", "structure": {"cell": {"a": 4.442}, "sites": [["Mn", "4a", 0, 0, 0], ["O", "4b", 0.5, 0.5, 0.5]], "relaxed_in": "r²SCAN+U (U = 1.7 eV on Mn)", "starting_structure": "a measured one from the Crystallography Open Database", "slab": {"atoms": 44, "thickness_A": 17.4, "surface_cell": {"a": 5.48, "b": 5.38, "gamma": 70.2}}}, "values": {"surface_energy_J_per_m2": 1.63, "ionisation_energy_eV": 4.51, "electron_affinity_eV": 2.43, "ionisation_energy_hse06_eV": 4.89, "electron_affinity_hse06_eV": 1.99, "gap_at_face_eV": 0.77, "filled_surface_states_above_valence_top_eV": 0.59, "empty_surface_states_below_conduction_bottom_eV": 0.73, "tensile_surface_stress_averaged_over_directions_N_per_m": 2.4, "outer_atoms_move_out_from_slab_middle_A": {"O": -0.09, "Mn": -0.11}, "moment_within_spheres_of_topmost_atoms_μB": {"Mn": 4.08}, "their_moment_within_spheres_in_the_crystal_μB": {"Mn": 4.25}}, "ground_state": {"method": "r²SCAN+U", "program": "dft", "energy_above_hull_meV_per_atom": 0, "magnetic_order": "antiferromagnetic"}, "notes_on_the_results": {"notes": ["The remaining notes are on the crystal's structure and ground state.", "The lowest calculated mixture of competing phases rests on the fitted energy of Mn, with which that metal's compounds are usually off by 0.1 eV for each of its atoms, and seldom by over 0.3. Alloys and other metal-rich compounds of Mn are left out in r²SCAN+U, and one of them might lower the mixture.", "In its magnetic order, a distortion strains the crystal by up to 1.4%, which is averaged out in the structure that is given."]}, "run_times": {"this_property": ["The learned potential PET-OMat, first guess at the structure, which DFT may not use (4 atoms): 9 s on 4 vCPUs (AMD EPYC).", "The learned potential PET-OMat, screening and relaxations of candidate slabs, 3 runs (at most 96 atoms): from 17 s to 40 s (both of those: 1 face) on 16 vCPUs, summing to 95 s.", "r²SCAN+U relaxation in a fixed cell, 6 runs (spin-polarised, cell with vacuum): from 11 s (24 atoms, 18 k-points, 4 steps) to 39 s (68 atoms, 6 k-points, 5 steps) on 16 vCPUs (AMD EPYC), summing to 2.4 min.", "r²SCAN+U single point, 7 runs (spin-polarised, cell with vacuum): from 14 s (44 atoms, 6 k-points) to 41 s (44 atoms, 36 k-points) on 16 vCPUs (AMD EPYC), summing to 2.9 min.", "r²SCAN+U single point, 5 runs (spin-polarised): from 7 s (4 atoms, 308 k-points) to 38 s (28 atoms, 9 k-points, cell with vacuum) on 4 vCPUs (AMD EPYC), summing to 86 s.", "r²SCAN+U single point with band energies, 3 runs (spin-polarised, cell with vacuum): from 45 s (36 atoms, 28 k-points, bands at 28 k-points) to 2.2 min (68 atoms, 12 k-points, bands at 29 k-points) on 16 vCPUs (AMD EPYC), summing to 4.9 min.", "r²SCAN+U single point with band energies (4 atoms, 196 k-points, bands at 1 k-point, spin-polarised): 6 s on 4 vCPUs (AMD EPYC).", "HSE06 single point with band energies (4 atoms, 196 k-points, bands at 3 k-points, spin-polarised): 12 s on 16 vCPUs (AMD EPYC).", "HSE06 single point, 3 runs (spin-polarised, cell with vacuum): from 5.3 min (28 atoms, 9 k-points) to 36 min (44 atoms, 6 k-points) on 16 vCPUs (AMD EPYC), summing to 48 min.", "Together these used 16 vCPU-hours.", "These runs were for 3 cuts of its faces together."]}}